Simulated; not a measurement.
{"formula": "Tl2HgZrCl6", "space_group": "R3", "property": "band gap", "method": {"name": "HSE06, without phonons or spin–orbit coupling, but for the values that name the coupling", "program": "dft", "known_error": "In our tests on 150 semiconductors to which it gave 1 to 4 eV, HSE06 missed the measured gap by 0.3 eV on average, and was up to about 1 eV too narrow in ionic ones."}, "notes": ["HSE06's band edges were sought on its k-mesh, at points where the ground state's bands lie at or near their edges, and where its own levels pointed to a narrower gap. So a place that symmetry doesn't fix is usually taken from those bands, and is only rough.", "The change that spin–orbit coupling makes to the gap is from HSE06 made self-consistent with it.", "In our tests on five halides of Tl or Pb, HSE06's gap with the coupling was 0.4 to 1.0 eV narrower than the measured one.", "Coordinates of k are in the reciprocal axes of the conventional cell."], "caution": "The crystal's structure or ground state is in some doubt; see the notes after the results.", "values": {"band_gap_eV": 3.73, "gap_type": "direct", "valence_top_at": "near k = (0, 0, 0.64)", "conduction_bottom_at": "near k = (0, 0, 0.64)", "least_direct_gap_eV": 3.73, "band_gap_with_spin_orbit_eV": 3.68, "least_direct_gap_with_spin_orbit_eV": 3.68}, "structure": {"cell": {"a": 7.071, "c": 22.915}, "sites": [["Tl", "3a", 0, 0, 0], ["Tl", "3a", 0, 0, 0.4566], ["Hg", "3a", 0, 0, 0.1506], ["Zr", "3a", 0, 0, 0.6269], ["Cl", "9b", 0.1086, 0.7855, 0.564], ["Cl", "9b", 0.1218, 0.3433, 0.356]], "relaxed_in": "r²SCAN+rVV10", "starting_structure": "a calculated one from the Alexandria database"}, "ground_state": {"method": "r²SCAN+rVV10", "program": "dft", "energy_above_hull_meV_per_atom": 101, "band_gap_eV": 3.24, "band_gap_with_spin_orbit_eV": 3.18, "magnetic_order": "none"}, "notes_on_the_results": {"notes": ["The conduction bands are as low at Γ, to within 0.01 eV.", "The remaining notes are on the crystal's structure and ground state.", "The crystal's relaxation moved far from the starting structure."]}, "run_times": {"this_property": ["HSE06 single point with band energies, 2 runs (10 atoms, 16 k-points): 20 s (bands at 4 k-points) and 23 s (bands at 2 k-points) on 16 vCPUs.", "HSE06+SOC single point with band energies (10 atoms, 16 k-points, bands at 2 k-points): 2.8 min on 16 vCPUs (Intel Xeon).", "Together these used 56 vCPU-minutes."]}}